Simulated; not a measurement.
{"formula": "Cs3CrF6", "space_group": "C2/m", "property": "refractive index and optical absorption", "method": {"name": "r²SCAN+U by independent particles, moved to HSE06's gap, without excitons, local fields, phonons or spin–orbit coupling", "program": "dft", "known_error": "We have no test on magnets, and in our tests on 54 other crystals with direct gaps over 1.2 eV, it missed the refractive index measured below the gap by 3% on average."}, "notes": ["In a magnet one shift for all transitions is crude, and those within an ion's own shell, which colour many such crystals, are missing.", "The onsets share the error of HSE06's gap. In our tests on 44 magnetic insulators of 3d metals, HSE06 missed the measured gap, mostly an edge of absorption, by 0.7 eV on average, and was usually too wide.", "The remaining notes are on the crystal's structure and ground state.", "In our tests on five chlorides and bromides, the gap in r²SCAN with a U was up to 1.5 eV too narrow. We have tested no fluoride, whose gap may be several eV too narrow.", "r²SCAN+U can choose the wrong magnetic order, or give one to a crystal that really has none."], "caution": "The crystal's structure or ground state is in some doubt; see the notes after the results.", "values": {"refractive_index_at_long_wavelengths": 1.51, "electronic_permittivity": 2.29, "refractive_index_at_589_nm": 1.52, "birefringence_at_long_wavelengths": 0.0, "birefringence_at_589_nm": 0.001, "abbe_number": 79, "onset_of_direct_absorption_at_1_per_μm_eV": 7.96, "onset_above_band_gap_eV": 1.98, "onset_of_direct_absorption_at_10_per_μm_eV": 8.57, "direct_absorption_at_589_nm_per_μm": 0, "efficiency_of_an_ideal_solar_cell_0.5_μm_thick_by_direct_absorption_percent": 0.0}, "structure": {"cell": {"a": 11.384, "b": 6.527, "c": 6.792, "beta": 124.42}, "sites": [["Cs", "2a", 0, 0, 0], ["Cs", "4i", 0.2438, 0, 0.7393], ["Cr", "2d", 0, 0.5, 0.5], ["F", "4i", 0.302, 0, 0.2398], ["F", "8j", 0.0368, 0.2919, 0.3411]], "relaxed_in": "r²SCAN+U (U = 1 eV on Cr)", "starting_structure": "a calculated one from the Open Quantum Materials Database"}, "ground_state": {"method": "r²SCAN+U", "program": "dft", "energy_above_hull_meV_per_atom": 0, "magnetic_order": "ferromagnetic", "kind_of_order_is_decided_in_this_method": false}, "notes_on_the_results": {"notes": ["Every transition is moved up by 1.74 eV, which makes the least direct gap 6.00 eV, as in HSE06. That is also its band gap, to within 0.02 eV.", "The transition across r²SCAN+U's least direct gap, at Γ, is forbidden or nearly so: its Kane energy 2|p|²/m is under 0.01 eV. The first transition at that point whose mean Kane energy is 1 eV or more lies 2.62 eV higher.", "Direct absorption that is under 1 per μm, but can still matter in a thick piece, begins at the least direct gap of 6.00 eV.", "Some polarisation reaches 1 per μm at 7.89 eV, and at 8.12 eV all of them do, a spread of 0.24 eV. The first polarisation lies along c and the last along a, 55° apart. In between, the strongest absorption falls back to 1.7 per μm, at 8.08 eV.", "Up to 13 eV, the mean ε₂, smoothed by 0.1 eV, has peaks of 1.5 at 8.7 eV, 3.1 at 9.7 eV, 2.2 at 11.1 eV and 1.7 at 12.1 eV.", "The remaining notes are on the crystal's structure and ground state.", "The crystal's relaxation began in space group P-1 with 10 atoms in the primitive cell, and ended within 0.03 Å of the higher symmetry of space group C2/m.", "The magnetic order is undecided, since the lowest states are too close to rank with confidence.", "The gap depends on the order: in r²SCAN+U and on the same k-points, another state, with opposed spins and no net moment, has a gap that is 0.10 eV wider."]}, "run_times": {"this_property": ["HSE06 single point with band energies (10 atoms, 3×3×3 k-mesh, bands at 9 k-points, spin-polarised): 51 s on 16 vCPUs (Intel Xeon).", "r²SCAN+U single point with independent-particle optics (10 atoms, 6×6×6 k-mesh, 89 bands, k·p interpolation between the k-points, spin-polarised): 40 s on 16 vCPUs (AMD EPYC).", "r²SCAN+U single point with independent-particle optics (10 atoms, 6×6×6 k-mesh, 1 k-point for the optics, 27 empty bands, spin-polarised): 39 s on 16 vCPUs (AMD EPYC).", "Together these used 35 vCPU-minutes."]}}